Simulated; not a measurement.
{"formula": "Zr3Mo", "space_group": "Imm2", "property": "Bader charges", "method": {"name": "r²SCAN, with Bader's analysis of the density", "program": "our DFT code", "known_error": "In our tests on over 100 crystals, our DFT code's and VASP's mean charges of an element differed by 0.01 e in the median, and by about 0.3 e at most, in perchlorates, where our DFT code's match a calculation with all the electrons."}, "notes": ["Sites are numbered by element in the order of the structure's list, and are given only where an element's atoms differ by 0.05 e or more.", "A Bader charge is not an oxidation state: in a salt it's usually smaller, and in an alloy it also counts how the atoms share the space.", "Our own script averages the atoms' charges, and gives any maximum of the density on a bond between two like atoms of a non-metal or metalloid to those atoms.", "Electrons between the atoms, as in an electride, count as an atom's unless the density has a maximum there."], "values": {"mean_charges_e": {"Zr": 0.6, "Mo": -1.81}, "charges_of_unlike_sites_e": {"Zr1": 0.84, "Zr2": 0.48}, "mean_basin_volumes_Å3": {"Zr": 19.2, "Mo": 26.9}}, "structure": {"cell": {"a": 3.429, "b": 9.891, "c": 4.973}, "sites": [["Zr", "2a", 0, 0, 0], ["Zr", "4d", 0, 0.2172, 0.4912], ["Mo", "2b", 0, 0.5, 0.0235]], "relaxed_in": "r²SCAN", "starting_structure": "a calculated one from the Alexandria database"}, "ground_state": {"method": "r²SCAN", "program": "our DFT code", "energy_above_hull_meV_per_atom": 59, "magnetic_order": "none"}, "run_times": {"this_property": ["Our DFT code, r²SCAN single point with Bader charges (4 atoms, 2,560 k-points): 45 s on 4 vCPUs (AMD EPYC)."]}}